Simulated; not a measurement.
{"formula": "Hf2CuBi", "space_group": "P2_1/m", "property": "orbital make-up of the electronic states", "method": {"name": "r²SCAN, with Löwdin's projections of the states", "program": "our DFT code", "known_error": "In our tests on 61 crystals, our DFT code and VASP agreed within 0.05 eV on a centre and 1 point on a share nine times in ten, but another choice of orbitals often changes a share by 10 to 60% of itself, and typically moves a centre by 0.1 eV, or by 0.3 for an early metal's d and 0.7 for a metal's p."}, "notes": ["Our DFT code projects the states on free atoms' orbitals, made orthogonal by Löwdin's method, and our own script averages over energy, so counts and shares are approximate.", "A shell's centre is the mean energy of the middle 80% of its filled states, over all its element's atoms, and its marks are the means around their 10% and 90% points. Its count includes its share of the bonds, so a formally empty shell has one too.", "Energies are from the Fermi level, and states are counted down to −12 eV, or −17 for Hf 5d, Bi 6s and Bi 6p. A shell may have gaps between its marks, so its centre is a mean and needn't be a level. Weight in a distant band can pull a mark far out, and the centre too.", "Densities of states are of both spins, and are converged to about 5%, except beside narrow peaks and in dips. Those at the Fermi level are averaged over about 0.1 eV, so beside a steep edge they take in its tail.", "The rest of the states lies in shells that aren't named, such as most elements' outer s, or in no orbital, as between the atoms. Most metals' empty p shells aren't projected on, so their neighbours' counts and shares take in part of that weight.", "These states are calculated without spin–orbit coupling, which would split Bi 6p and Hf 5d."], "structure": {"cell": {"a": 5.821, "b": 3.868, "c": 7.742, "beta": 108.39}, "sites": [["Hf", "2e", 0.166, 0.25, 0.4097], ["Hf", "2e", 0.777, 0.25, 0.9444], ["Cu", "2e", 0.1156, 0.25, 0.7808], ["Bi", "2e", 0.5972, 0.25, 0.282]], "relaxed_in": "r²SCAN", "starting_structure": "a calculated one from the Alexandria database"}, "values": {"filled_shells": {"Hf 5d": {"electrons_per_atom": 3.2, "centre_eV": -2.02, "lower_mark_eV": -5.5, "upper_mark_eV": -0.3}, "Cu 3d": {"electrons_per_atom": 9.6, "centre_eV": -3.73, "lower_mark_eV": -4.3, "upper_mark_eV": -2.7}, "Bi 6s": {"electrons_per_atom": 1.6, "centre_eV": -12.05, "lower_mark_eV": -12.7, "upper_mark_eV": -8.2}, "Bi 6p": {"electrons_per_atom": 3.7, "centre_eV": -3.71, "lower_mark_eV": -6.0, "upper_mark_eV": -1.4}}, "states_at_the_fermi_level_per_eV_per_atom": 0.6, "mean_states_per_eV_per_atom_in_ranges_from_the_fermi_level": {"−1.5 to 0 eV": 0.69, "−0.3 to 0 eV": 0.63, "0 to 0.3 eV": 0.6, "0 to 1.5 eV": 0.47}, "shares_at_the_fermi_level_percent": {"Hf 5d": 80, "Cu 3d": 7, "Bi 6p": 5, "the rest": 8}, "states_at_the_fermi_level_per_eV_per_atom_of_its_element": {"Hf 5d": 0.95, "Cu 3d": 0.17, "Bi 6s": 0.008, "Bi 6p": 0.12}}, "ground_state": {"method": "r²SCAN", "program": "our DFT code", "energy_above_hull_meV_per_atom": 74, "magnetic_order": "none"}, "notes_on_the_results": {"notes": ["Within 1.5 eV of the Fermi level the density of states, per eV and atom and averaged over about 0.1 eV, is highest (0.96) at −0.70 eV. It stays above half of that from −1.23 to +0.38 eV. Within 1.5 eV of the Fermi level it is lowest (0.35) at the lower end of that range."]}, "run_times": {"this_property": ["Our DFT code, r²SCAN single point with density of states (8 atoms, 315 k-points, 1,836-point k-mesh for the density of states): 54 s on 16 vCPUs (Intel Xeon)."]}}